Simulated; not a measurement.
{"formula": "MoTeSe", "space_group": "P-6m2", "property": "relaxed structure and formation energy", "method": {"name": "r²SCAN+rVV10", "program": "dft", "known_error": "On layered crystals in our tests, it missed measured formation enthalpies by 0.08 eV per atom and volumes by 1.9% on average. Its competing phases and elements may have used any of our builds. Put on one zero, their energies agreed within 0.13 meV per atom in nine of ten, but about one magnetic run in fifty ended in another state."}, "notes": ["A learned potential took the relaxation's first steps, and DFT finished it. No distortion of lower symmetry was looked for, except any that an order of spins or orbitals brings, so the crystal may be unstable against one.", "The values with spin–orbit coupling rest on a further run, with no atom moved. All the others leave it out.", "The hull is built from a list of measured and predicted phases of these elements, in the same method. Most of those were relaxed by a learned potential and then loosely by DFT, which in a few left the potential's cell as it was.", "In our tests the cohesive energies of 22 transition metals missed by 0.4 eV per atom on average, and a compound carries its elements' errors in proportion.", "A label such as Mo1 counts that element's sites, in the structure's order.", "The formation energy is relative to bcc Mo, trigonal Te and trigonal Se.", "Without spin–orbit coupling, a narrow gap in r²SCAN+rVV10 of a compound of Sb, Te, Hg or Tl can be too wide as well as too narrow.", "With spin–orbit coupling a gap in r²SCAN+rVV10 is usually too narrow, so it needn't be nearer the real one than the gap without."], "caution": "Some of these results are doubtful; see the notes after them.", "values": {"formation_energy_eV_per_atom": -0.499, "energy_above_hull_meV_per_atom": 31, "cohesive_energy_eV_per_atom": 4.24, "band_gap_eV": 0.54, "gap_is_direct": true, "least_direct_gap_eV": 0.54, "density_g_per_cm3": 7.28, "volume_Å3_per_atom": 23.02, "magnetic_order": "none", "formation_energy_with_spin_orbit_eV_per_atom": -0.494, "band_gap_with_spin_orbit_eV": 0.42, "least_direct_gap_with_spin_orbit_eV": 0.42, "dimensions_of_bonding": 2, "is_polar": false, "nearest_neighbours_Å": {"Mo–Se": 2.55, "Mo–Te": 2.7}, "neighbours": {"Mo1": "6 Se at 2.55 Å [MoSe₆ trigonal prism]", "Mo2": "6 Te at 2.70 Å [MoTe₆ trigonal prism]", "Te": "3 Mo at 2.70 Å", "Se": "3 Mo at 2.55 Å"}, "shortest_distances_of_other_pairs_Å": {"Mo–Mo": 3.42}, "lowest_mixture_of_other_formulas": [{"formula": "MoTe2", "space_group": "P6_3/mmc", "share_of_atoms": 0.5, "formation_energy_eV_per_atom": -0.306, "structure_is_from": "the Materials Project"}, {"formula": "MoSe2", "space_group": "R3m", "share_of_atoms": 0.5, "formation_energy_eV_per_atom": -0.754, "structure_is_from": "the Materials Project"}], "energy_above_that_mixture_meV_per_atom": 31}, "structure": {"cell": {"a": 3.418, "c": 13.646}, "sites": [["Mo", "1a", 0, 0, 0], ["Mo", "1d", "1/3", "2/3", 0.5], ["Te", "2g", 0, 0, 0.365], ["Se", "2h", "1/3", "2/3", 0.1188]], "relaxed_in": "r²SCAN+rVV10", "before_relaxation": {"source": "a calculated one from the Alexandria database", "space_group": "P-6m2", "cell": {"a": 3.435, "c": 14.533}, "sites": [["Mo", "1a", 0, 0, 0], ["Mo", "1d", "1/3", "2/3", 0.5], ["Te", "2g", 0, 0, 0.3722], ["Se", "2h", "1/3", "2/3", 0.1126]]}}, "notes_on_the_results": {"notes": ["With a gap as narrow as this crystal's, r²SCAN+rVV10 can put the wrong valley lowest, as it does in Ge.", "Through its 6 Se, Mo1 shares edges with 6 Mo. Through its 6 Te, Mo2 shares edges with 6 Mo.", "The strongest bonds, judged by their lengths, form layers, and the shortest contact between those is Te–Se at 3.90 Å.", "Another structure of this formula, one from the Materials Project in space group P-3m1, lies 1 meV per atom below the crystal, which counts as a tie, and has nearly the same volume.", "No moments survive from a start with parallel spins.", "The band gap is direct, at K."]}, "run_times": {"relaxation_and_ground_state": ["The learned potential PET-MAD, first guess at the structure, which DFT may not use (6 atoms): 11 s on 4 vCPUs (AMD EPYC).", "r²SCAN+rVV10 single point, 3 runs (6 atoms): from 6 s (128 k-points) to 16 s (576 k-points) on 4 vCPUs (AMD EPYC), summing to 34 s.", "r²SCAN+rVV10 relaxation, 3 runs (6 atoms): from 12 s (243 k-points, 2 steps) to 20 s (162 k-points, 7 steps) on 4 vCPUs (AMD EPYC), summing to 48 s.", "r²SCAN+rVV10 single point with band energies, 2 runs (6 atoms, 243 k-points): 10 s (bands at 10 k-points) and 18 s (bands at 97 k-points) on 4 vCPUs (AMD EPYC).", "r²SCAN+rVV10+SOC single point with band energies (6 atoms, 128 k-points, bands at 8 k-points): 15 s on 4 vCPUs (AMD EPYC).", "r²SCAN+rVV10+SOC single point with band energies (6 atoms, 128 k-points, with a search for the band edges over many further k-points): 10 s on 16 vCPUs (AMD EPYC).", "Together these used 12 vCPU-minutes."]}}